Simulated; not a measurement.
{"formula": "La2VPt3Ge4", "space_group": "P-4m2", "property": "Bader charges", "method": {"name": "r²SCAN, with Bader's analysis of the density", "program": "our DFT code", "known_error": "In our tests on over 100 crystals, our DFT code's and VASP's mean charges of an element differed by 0.01 e in the median, and by about 0.3 e at most, in perchlorates, where our DFT code's match a calculation with all the electrons."}, "notes": ["Sites are numbered by element in the order of the structure's list, and are given only where an element's atoms differ by 0.05 e or more.", "A Bader charge is not an oxidation state: in a salt it's usually smaller, and in an alloy it also counts how the atoms share the space.", "Our own script averages the atoms' charges, and gives any maximum of the density on a bond between two like atoms of a non-metal or metalloid to those atoms.", "Electrons between the atoms, as in an electride, count as an atom's unless the density has a maximum there.", "The values leave out spin–orbit coupling.", "The remaining notes are on the crystal's structure and ground state.", "r²SCAN can give a metal moments that are too large, or that the real one lacks, and can choose the wrong order."], "structure": {"cell": {"a": 4.332, "c": 10.418}, "sites": [["La", "2g", 0, 0.5, 0.256], ["V", "1a", 0, 0, 0], ["Pt", "1b", 0.5, 0.5, 0], ["Pt", "2g", 0, 0.5, 0.622], ["Ge", "1c", 0.5, 0.5, 0.5], ["Ge", "1d", 0, 0, 0.5], ["Ge", "2g", 0, 0.5, 0.8658]], "relaxed_in": "r²SCAN", "starting_structure": "a calculated one from the Alexandria database"}, "values": {"mean_charges_e": {"La": 1.62, "V": 0.89, "Pt": -1.29, "Ge": -0.06}, "charges_of_unlike_sites_e": {"Ge1": 0.31, "Ge2": 0.32, "Ge3": -0.43}, "mean_basin_volumes_Å3": {"La": 21.2, "V": 13.2, "Pt": 23.7, "Ge": 17.2}}, "ground_state": {"method": "r²SCAN", "program": "our DFT code", "energy_above_hull_meV_per_atom": 12, "magnetic_order": "antiferromagnetic"}, "run_times": {"this_property": ["Our DFT code, r²SCAN single point with Bader charges (20 atoms, 243 k-points, spin-polarised): 96 s on 16 vCPUs (AMD EPYC)."]}}